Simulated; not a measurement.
{"formula": "YCuIn5", "space_group": "P4/mmm", "property": "relaxed structure and formation energy", "method": {"name": "r²SCAN", "program": "dft", "known_error": "On alloys and other crystals with few anions or none in our tests, it missed measured formation enthalpies by 0.05 eV per atom and volumes by 1.5% on average. Its competing phases and elements may have used any of our builds. Put on one zero, their energies agreed within 0.13 meV per atom in nine of ten, but about one magnetic run in fifty ended in another state."}, "notes": ["A learned potential took the relaxation's first steps, and DFT finished it. No distortion of lower symmetry was looked for, except any that an order of spins or orbitals brings, so the crystal may be unstable against one.", "The hull is built from a list of measured and predicted phases of these elements, in the same method. Most of those were relaxed by a learned potential and then loosely by DFT, which in a few left the potential's cell as it was.", "In our tests the cohesive energies of 22 transition metals missed by 0.4 eV per atom on average, and a compound carries its elements' errors in proportion.", "The states at the Fermi level are averaged over about 0.1 eV.", "A label such as In1 counts that element's sites, in the structure's order.", "The formation energy is relative to hcp Y (ferromagnetic in r²SCAN, unlike the real metal; the moments lower that metal by about 40 meV per Y atom), fcc Cu and tetragonal In.", "Our list of phases has no other structure of this formula, so none was compared."], "structure": {"cell": {"a": 4.656, "c": 7.466}, "sites": [["Y", "1a", 0, 0, 0], ["Cu", "1b", 0, 0, 0.5], ["In", "1c", 0.5, 0.5, 0], ["In", "4i", 0, 0.5, 0.3011]], "relaxed_in": "r²SCAN", "before_relaxation": {"source": "a calculated one from the Alexandria database", "space_group": "P4/mmm", "cell": {"a": 4.693, "c": 7.592}, "sites": [["Y", "1a", 0, 0, 0], ["Cu", "1b", 0, 0, 0.5], ["In", "1c", 0.5, 0.5, 0], ["In", "4i", 0, 0.5, 0.2998]]}}, "values": {"formation_energy_eV_per_atom": -0.3, "energy_above_hull_meV_per_atom": 35, "cohesive_energy_eV_per_atom": 3.16, "band_gap_eV": 0.0, "states_at_fermi_level_per_eV_per_atom": 0.35, "unenhanced_sommerfeld_coefficient_mJ_per_K2_per_mol_of_atoms": 0.83, "density_g_per_cm3": 7.45, "volume_Å3_per_atom": 23.12, "magnetic_order": "none", "dimensions_of_bonding": 3, "is_polar": false, "nearest_neighbours_Å": {"Cu–In": 2.76, "In–In": 2.97, "Y–In": 3.24}, "neighbours": {"Y": "12 In (8 at 3.24 and 4 at 3.29 Å)", "Cu": "8 In at 2.76 Å [cube]", "In1": "8 In at 3.24 Å and 4 Y at 3.29 Å [cuboctahedron]", "In2": "2 Cu at 2.76 Å, 7 In (1 at 2.97, 2 at 3.24 and 4 at 3.29 Å) and 2 Y at 3.24 Å"}, "shortest_distances_of_other_pairs_Å": {"Y–Cu": 3.73}, "lowest_mixture_of_other_formulas": [{"formula": "YIn3", "space_group": "Pm-3m", "share_of_atoms": 0.571, "formation_energy_eV_per_atom": -0.528, "structure_is_from": "the Materials Project"}, {"formula": "CuIn2", "space_group": "Fm-3m", "share_of_atoms": 0.429, "formation_energy_eV_per_atom": -0.078, "structure_is_by_analogy": true}], "energy_above_that_mixture_meV_per_atom": 35}, "notes_on_the_results": {"notes": ["The relaxed crystal is itself among the listed phases, one from Alexandria.", "No moments survive from a start with parallel spins."]}, "run_times": {"relaxation_and_ground_state": ["The learned potential PET-MAD, first guess at the structure, which DFT may not use (7 atoms): 12 s on 4 vCPUs (Intel Xeon).", "r²SCAN single point, 4 runs (7 atoms): from 7 s (75 k-points, spin-polarised) to 43 s (576 k-points) on 4 vCPUs, summing to 68 s.", "r²SCAN relaxation (7 atoms, 256 k-points, 5 steps): 14 s on 4 vCPUs (AMD EPYC).", "r²SCAN single point with band energies (7 atoms, 294 k-points, bands at 138 k-points): 15 s on 4 vCPUs (AMD EPYC).", "Together these used 7.3 vCPU-minutes."]}}